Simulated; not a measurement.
{"formula": "CaSeO4·2H2O", "space_group": "C2/c", "property": "lattice thermal conductivity", "of": {"temperature_K": 300}, "method": {"name": "the phonons' Boltzmann equation with three-phonon, four-phonon and isotope scattering, and wave-like tunnelling between branches, on forces from r²SCAN+rVV10", "program": "The DFT code, phono3py 4.13 and FourPhonon 1.3, with our own scripts for the force constants", "known_error": "In our tests near 300 K, some in PBEsol, crystals that were too anharmonic for this method or had imaginary modes came out at 0.3 to 4 times the measured value."}, "notes": ["The crystal is taken as perfectly ordered, and any mixing of its elements on one kind of site, as in a solid solution, would usually lower the conductivity, and greatly if their masses differ widely.", "An element's sites are numbered in the order in which the structure lists them.", "Wavevectors q are in the reciprocal axes of the conventional cell. After ≡ comes the shortest equivalent one.", "The remaining notes are on the crystal's structure and ground state.", "The gap in r²SCAN+rVV10 is typically 20 to 30% too narrow, by our tests."], "caution": "Some of these results are doubtful; see the notes after them.", "structure": {"cell": {"a": 6.472, "b": 15.383, "c": 5.78, "beta": 116.8}, "sites": [["Ca", "4e", 0, 0.1678, 0.25], ["H", "8f", 0.2447, 0.0038, 0.574], ["H", "8f", 0.2443, 0.4154, 0.2575], ["Se", "4e", 0, 0.6707, 0.25], ["O", "8f", 0.1, 0.2691, 0.5884], ["O", "8f", 0.2227, 0.0666, 0.567], ["O", "8f", 0.2253, 0.3882, 0.9417]], "relaxed_in": "r²SCAN+rVV10", "starting_structure": "a calculated one from the Materials Project"}, "values": {"conductivity_W_per_m_K": null}, "ground_state": {"method": "r²SCAN+rVV10", "program": "dft", "energy_above_hull_meV_per_atom": 3, "magnetic_order": "none"}, "notes_on_the_results": {"notes": ["The conductivity isn't settled, since the calculation gives its phonons a mean width of 24.3% of their frequencies, counting none as over 100%, which is too wide for the method, whose limit is 8%. That width may be the method's error, since the crystal has stiff bonds, with phonons up to 3638 cm⁻¹, and where such bonds swing, as in a molecular ion, this method can overstate four-phonon scattering. Without four-phonon scattering, whose calculated rates are unsure once they are so high, the mean width would be 3.8%. The fitted force constants give no imaginary phonon.", "Much of the heat would pass by tunnelling between modes, which this method overestimates in a crystal of weakly bound layers, chains or molecules. The solution itself came to 1.45 W/(m K), as a mean over directions. That and the figures below may be far off, and count as no values. In our tests, crystals that were too anharmonic mostly came out at 0.4 to 0.9 times their measured conductivities, but CuI at 4 times. The force constants were fitted to the forces in 70 randomly displaced supercells, with Born charges found by perturbation theory with r²SCAN.", "By direction, the solution came to 1.21 W/(m K) along a, 1.51 along b and 1.69 along c, and its principal values are 1.15, 1.51 and 1.70. The lowest lies 7° from the normal to b and c. The lowest isn't settled, since much of it is tunnelling between modes, which this method overestimates across weakly bound layers or chains.", "The heat capacity is 2.36 MJ/(m³ K). In displacements as large as classical thermal motion's, the cubic forces are 18% of the harmonic ones. The strongest bonds set that figure, which says little of a loosely held atom. Over all the modes, most of which carry little heat, the phonons' widths are on average 24.3% of their frequencies, and would be 3.8% without four-phonon scattering. Four-phonon collisions make 54% of the scattering of those that carry the heat.", "Half of the heat is carried by phonons below 51 cm⁻¹, and nine tenths below 183, in a spectrum that reaches 3638 and whose widest gap runs from 1702 to 3478. Half is carried by free paths of over 5.9 nm, in modes that hold 0.71% of the heat capacity. Half is carried by phonons that are faster than 2.4 km/s, and half by those that live longer than 2.1 ps. These medians follow whichever modes still carry the heat, so more scattering can raise them.", "By frequency, in steps of 50 cm⁻¹ from zero, the shares of the heat are 49, 33, 4, 6, 3 and 1%, with 4% above 300. By branch, counted from the lowest at each wavevector, the first 6 carry 24, 26, 28, 2, 1 and 1%, and the other 66 together 18%.", "These are the 8 modes with the largest shares of the heat on this mesh of 294 wavevectors, each with its number of equivalent wavevectors, its frequency, speed and lifetime, and their joint share: branch 3 at q = (0, 1/3, 0), ×2, 38 cm⁻¹, 5.1 km/s, 7.2 ps, 5.5%; branch 3 at q = (0, 0, 1/7), ×2, 44 cm⁻¹, 4.5 km/s, 6.5 ps, 4.7%; branch 2 at q = (1/7, 0, 0), ×2, 24 cm⁻¹, 3.0 km/s, 15 ps, 4.3%; branch 3 at q = (1/7, 0, −1/7), ×2, 52 cm⁻¹, 5.2 km/s, 3.4 ps, 3.3%; branch 3 at q = (0, 1/3, 1/7), ×4, 56 cm⁻¹, 4.2 km/s, 3.1 ps, 3.2%; branch 3 at q = (1/7, 1/3, −1/7), ×4, 59 cm⁻¹, 4.6 km/s, 2.3 ps, 2.7%; branch 3 at q = (1/7, 1/3, 0), ×4, 49 cm⁻¹, 4.3 km/s, 2.1 ps, 2.0%; branch 3 at q = (1/7, 0, 0), ×2, 43 cm⁻¹, 5.4 km/s, 2.1 ps, 2.0%. The modes nearest Γ also stand for the longer waves that the mesh misses, so their shares, and those of the lowest frequencies, depend on the mesh. The four-phonon rates are sampled at random, so the lifetime and share of a mode that is scattered mostly that way can be far off.", "It would be 73% higher without four-phonon scattering, the same with one isotope of each element, and the same by relaxation times, which treat every collision as resisting the flow. Tunnelling between modes gives 58% of it, or 0.84 W/(m K), which is left out of the shares of the heat above. Our own correction for the longest sound waves, which phono3py's mesh samples poorly, gives 8% of the conductivity. In grains of 100 nm, whose walls scatter every phonon, it is 1.38 W/(m K), or 95% as much. That includes 0.84 W/(m K) of tunnelling, which was calculated again with the walls' scattering added to the modes' widths. Of the heat in those grains, tunnelling aside, half is carried below 52 cm⁻¹ and nine tenths below 192, and the lowest three branches carry 76%. Tunnelling isn't calculated again for the mean values without four-phonon scattering and with one isotope of each element, but is held at 0.84 W/(m K).", "By the fitted force constants, the lowest optical mode at Γ is 79 cm⁻¹, with 95% of its kinetic energy on O (41% on O1 and 29% on O2); and the lowest mode of the waves that double the cell, at the zone-boundary point q = (1, 0, 0) ≡ (0, 1, 0), is 30 cm⁻¹, moving the atoms mostly along a, with 42% of its kinetic energy on O (16% on O3 and 15% on O1), 38% on Se and 20% on Ca. Under 40 cm⁻¹ the fit can be off by tens of cm⁻¹, and can hide a weak instability. A mode can be low because its atoms are heavy, so these shares needn't show which atom is held most loosely.", "At 300 K its phonons are strongly damped. Heat then also shifts their frequencies, which is left out, and can change the value by a third or more. The widths and the four-phonon share may be too high, and the conductivity too low, since the crystal has stiff bonds, with phonons up to 3638 cm⁻¹, and where such bonds swing, as in a molecular ion, this method can overstate four-phonon scattering. Hydrogen's zero-point motion is large, and its effect on the force constants is left out. In our test, r²SCAN gave LiH 1.5 times its measured conductivity, and NaH 3 times a pressed pellet's.", "A separate calculation of its harmonic spectrum, by frozen waves, found no imaginary mode at its own wavevectors."]}, "run_times": {"this_property": ["Drawing of randomly displaced supercells: 3 s on 4 vCPUs (AMD EPYC).", "r²SCAN+rVV10 single point, 74 runs: from 6 s (96 atoms, 4 k-points) to 18 s (120 atoms, 2×2×2 k-mesh) on 16 vCPUs (AMD EPYC), summing to 13 min.", "r²SCAN DFPT permittivity and Born charges with their ground state (24 atoms, 40 k-points, further k-points of its own for the field's response): 15 s on 16 vCPUs (AMD EPYC).", "phono3py and FourPhonon, phonon Boltzmann transport with three-phonon scattering and randomly sampled four-phonon processes, after a fit of force constants to given forces (24 atoms, 294 three-phonon q-points): 12 min on 16 vCPUs (AMD EPYC).", "Together these used 6.8 vCPU-hours."]}}